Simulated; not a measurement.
{"formula": "ZrSi2", "space_group": "Cmcm", "property": "relaxed structure and ground state", "method": {"name": "HSEsol", "program": "dft", "in_general": "The crystal is relaxed with density functional theory in a plane-wave PAW code, using HSEsol, a hybrid of PBEsol with a quarter of exact exchange at short range, with spin. DFT starts from a learned potential's guess (PET-MAD or PET-OMat) where that lies near the starting structure, and from the starting structure too where the guess goes far. A few collinear magnetic orders are tried wherever a moment survives, and the relaxation keeps the starting symmetry unless such an order lowers it. All this is at 0 K, for perfectly ordered crystals, without zero-point energy, spin–orbit coupling, a Hubbard U or long-range dispersion forces. Here r²SCAN relaxes each crystal first and searches its magnetic orders. HSEsol then relaxes it again on a coarser k-mesh, and its energy is corrected to the usual mesh by the change that r²SCAN shows between the two. In HSE06, where we tested it, that leaves an error of about 2 meV per atom in an insulator, and up to 20 in a metal. Where both functionals give a crystal no moments and a gap of over 0.15 eV, and r²SCAN shows that the coarser mesh displaces its structure, that is corrected in the same way.", "caveats": ["HSEsol keeps HSE06's screening length, which HSE06's authors chose partly by its agreement with 13 solids' measured band gaps."]}, "notes": ["HSEsol began from r²SCAN's result, and ran on a coarser k-mesh. Its energy is corrected to the usual mesh by the change that r²SCAN shows between the two, which in a metal leaves it uncertain by 5 to 20 meV per atom."], "structure": {"cell": {"a": 3.667, "b": 14.613, "c": 3.637}, "sites": [["Zr", "4c", 0, 0.1054, 0.25], ["Si", "4c", 0, 0.4467, 0.25], ["Si", "4c", 0, 0.7496, 0.25]], "relaxed_in": "HSEsol", "starting_structure": "a measured one from the Crystallography Open Database", "before_relaxation": {"space_group": "Cmcm", "cell": {"a": 3.706, "b": 14.735, "c": 3.672}, "sites": [["Zr", "4c", 0, 0.1054, 0.25], ["Si", "4c", 0, 0.4478, 0.25], ["Si", "4c", 0, 0.7504, 0.25]]}}, "values": {"volume_Å3_per_atom": 16.24, "density_g_per_cm3": 5.02, "formation_energy_eV_per_atom": -0.76, "band_gap_eV": 0.0, "magnetic_order": "none"}, "measured": ["Measured at an unlisted temperature: a = 3.706 Å, b = 14.735 Å and c = 3.672 Å (Zatorska et al., Journal of Alloys and Compounds 346, 154, 2002; COD 1532424). The relaxed volume is 2.8% smaller. In the measured cell, the relaxed fractional coordinates put every atom within 0.02 Å of its measured place."], "notes_on_the_results": {"notes": ["Relaxed ZrSi₂: space group Cmcm, 6 atoms in the primitive cell, 16.24 Å³ per atom, 5.02 g/cm³", "Neighbours: Zr has 10 Si (4 at 2.69, 4 at 2.79 and 2 at 2.96 Å) and 6 Zr (2 at 3.58, 2 at 3.64 and 2 at 3.67 Å). Si1 has 2 Si at 2.39 Å (99° apart) and 6 Zr (4 at 2.69 and 2 at 2.96 Å). Si2 has 4 Si at 2.58 Å and 4 Zr at 2.79 Å.", "Formation energy: −0.760 eV per atom, from ω-Zr (space group P6/mmm; HSEsol puts this form 12 meV per atom lower than hcp Zr) and Si (space group Fd-3m).", "Magnetism: no moments. No lower state with moments came from a search in r²SCAN.", "r²SCAN had relaxed the crystal to 16.75 Å³ per atom.", "Band gap (HSEsol): none, so it is a metal."]}, "run_times": {"this_calculation": ["r²SCAN single point, 7 runs (6 atoms): from 4 s (189 k-points) to 20 s (896 k-points) on 4 vCPUs, summing to 86 s.", "r²SCAN relaxation (6 atoms, 384 k-points, 5 steps): 23 s on 4 vCPUs (Intel Xeon).", "r²SCAN relaxation (6 atoms, 896 k-points, 4 steps): 14 s on 16 vCPUs (Intel Xeon).", "HSEsol relaxation (6 atoms, 189 k-points, 5 steps): 88 s on 16 vCPUs (AMD EPYC).", "Together these used 34 vCPU-minutes."]}}